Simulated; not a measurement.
{"formula": "CoAlSi", "space_group": "P2_1/m", "property": "orbital make-up of the electronic states", "method": {"name": "r²SCAN, with Löwdin's projections of the states", "program": "our DFT code", "known_error": "In our tests on 61 crystals, our DFT code and VASP agreed within 0.05 eV on a centre and 1 point on a share nine times in ten, but another choice of orbitals often changes a share by 10 to 60% of itself, and typically moves a centre by 0.1 eV, or by 0.3 for an early metal's d and 0.7 for a metal's p."}, "notes": ["Our DFT code projects the states on free atoms' orbitals, made orthogonal by Löwdin's method, and our own script averages over energy, so counts and shares are approximate.", "A shell's centre is the mean energy of the middle 80% of its filled states, over all its element's atoms, and its marks are the means around their 10% and 90% points. Its count includes its share of the bonds, so a formally empty shell has one too.", "Energies are from the Fermi level, and states are counted down to −12 eV, or −17 for Al 3p and Si 3p. A shell may have gaps between its marks, so its centre is a mean and needn't be a level. Weight in a distant band can pull a mark far out, and the centre too.", "Densities of states are of both spins, and are converged to about 5%, except beside narrow peaks and in dips. Those at the Fermi level are averaged over about 0.1 eV, so beside a steep edge they take in its tail.", "The rest of the states lies in shells that aren't named, such as most elements' outer s, or in no orbital, as between the atoms. Most metals' empty p shells aren't projected on, so their neighbours' counts and shares take in part of that weight.", "The remaining notes are on the crystal's structure and ground state.", "r²SCAN puts the magnetic metals Cr, Fe and Co too low in energy beside many of their compounds, so one that has been made can seem unstable, most of all where that element is among its competing phases."], "structure": {"cell": {"a": 4.54, "b": 3.862, "c": 4.836, "beta": 108.68}, "sites": [["Co", "2e", 0.1217, 0.25, 0.3876], ["Al", "2e", 0.1496, 0.25, 0.8988], ["Si", "2e", 0.6208, 0.25, 0.399]], "relaxed_in": "r²SCAN", "starting_structure": "a calculated one from the Alexandria database"}, "values": {"filled_shells": {"Co 3d": {"electrons_per_atom": 8.1, "centre_eV": -2.36, "lower_mark_eV": -4.6, "upper_mark_eV": -0.9}, "Al 3p": {"electrons_per_atom": 2.1, "centre_eV": -4.28, "lower_mark_eV": -9.8, "upper_mark_eV": -0.9}, "Si 3p": {"electrons_per_atom": 2.8, "centre_eV": -4.73, "lower_mark_eV": -8.6, "upper_mark_eV": -1.5}}, "states_at_the_fermi_level_per_eV_per_atom": 0.49, "mean_states_per_eV_per_atom_in_ranges_from_the_fermi_level": {"−1.5 to 0 eV": 0.6, "−0.3 to 0 eV": 0.4, "0 to 0.3 eV": 0.46, "0 to 1.5 eV": 0.3}, "shares_at_the_fermi_level_percent": {"Co 3d": 53, "Al 3p": 20, "Si 3p": 17, "the rest": 11}, "states_at_the_fermi_level_per_eV_per_atom_of_its_element": {"Co 3d": 0.78, "Al 3p": 0.29, "Si 3p": 0.25}}, "ground_state": {"method": "r²SCAN", "program": "our DFT code", "energy_above_hull_meV_per_atom": 67, "magnetic_order": "none"}, "notes_on_the_results": {"notes": ["Within 1.5 eV of the Fermi level the density of states, per eV and atom and averaged over about 0.1 eV, is highest (1.08) at the lower end of that range. Within 1.5 eV of the Fermi level it is lowest (0.18) at +1.35 eV."]}, "run_times": {"this_property": ["Our DFT code, r²SCAN single point with density of states (6 atoms, 576 k-points, 3,570-point k-mesh for the density of states): 14 s on 16 vCPUs (AMD EPYC)."]}}